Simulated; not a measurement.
{"material": "amorphous Hf₂Si₂O₅N₂", "defect": "Zr in place of Hf", "method": "These results are calculated by density functional theory, in the hybrid HSE06 unless a key names another functional. The film is modelled by 6 periodic cells, with no surface, which were chosen from 12 for a low energy, a wide gap and few dangling bonds. First the learned potential PET-MAD-S 1.6 quenched them from the melt at about 70 K/ps, with springs to keep hot anions from pairing. r²SCAN then aged each by keeping whichever of over 100 local disturbances lowered it, and r²SCAN+rVV10 relaxed it to zero stress. Plain r²SCAN then relaxed its atoms once more. Each site is a random Hf atom of a cell. The film only relaxes about the defect, and isn't melted or annealed with it, so an impurity that was there during growth may be bonded otherwise. Our plane-wave PAW DFT code relaxed each charge at fixed volume and spin, first in r²SCAN (500 eV) from distorted starts and from the neighbouring charges' structures, and then in HSE06 (450 eV) from the best of those, at Γ. Spin–orbit coupling and zero-point motion are left out. Charged cells have Kumagai and Oba's correction, and vertical levels that of Gake et al., both in our own code, with the film's dielectric constants from perturbation theory in r²SCAN, at Γ in one to three of its cells.", "known_error": "In our tests, mostly on vacancies, H and main-group guests in oxides and nitrides, a site's thermodynamic level in HSE06 moved by 0.05 eV in VASP at the same structures (root mean square), by 0.2 in a cell four times as large, and by 0.2 with 60% more starts, which moved a mean of six sites by 0.1. Most hardly moved, and a few by 1 eV or more. Those starts moved HSE06's vertical levels by 0.4 eV, and formation energies in both HSE06 and r²SCAN by 0.2, apart from two sites in Si₃N₄. Where we compared them, HSE06's gaps of such cells lay from about 1.5 eV under measured ones (SiO₂ and AlN) to about 1 over (Nb₂O₅), so whether a level near an edge is in a real film's gap isn't settled.", "check_against_measurements": "We found no measured level of an identified defect in an amorphous nitride. In HSE06, eleven vertical levels in amorphous oxides were 0.9 eV from measured absorption, photoemission and detrapping energies (root mean square), which misses our bar of 0.6, though an absorption also has the attraction that these leave out. The error in a change was 1.2 eV, against 2.1 for predicting none. HSE06's thermodynamic levels in two silicate glasses failed against redox potentials in melts: under 80% of pairs were in order, and changes were worse than predicting none. A melt compensates each charge and these cells don't, and the errors follow the defect's charge, by about 1 eV for each unit.", "definitions": "A level is the Fermi level at which two relaxed charges are equal in energy, whatever barrier lies between them. A vertical level keeps the atoms of its first charge, and has no attraction between electron and hole. Each method's edges are its own highest filled and lowest empty levels of the same cell with nothing added. They can be tail states, and they and the film's own traps can lie on the miscoordinated atoms that a fast quench leaves. U is the level at which a charge gains an electron less that at which it loses one. It is given only at sites where every carrier is on or beside the defect, and the spin on the Zr changes in both steps with no bond between anions made or broken, so its mean needn't be the difference of the mean levels. A carrier counts as spread if under about half of it lies in a sphere of 15 atoms' volume. So small a cell can't hold a shallow, hydrogen-like state. A state with no unpaired electron is spin-restricted. Each method has its own state of each charge, which is the lowest that it found, except that one with a spread carrier has to be 0.7 eV lower to count, and one with a carrier trapped elsewhere 0.5 eV. Charges that weren't tried can be lower, as the film itself can trap further carriers. A bond is any contact within 0.45 Å of the covalent radii's sum that no third atom bridges at over 80°. Formation energies have the Fermi level at the method's own valence edge, and exchange atoms with ω-Zr and hcp Hf. They leave out what the glass itself gained, where undoing the defect shows a gain. If the Zr held all the change, its formal valence would be the charge plus 4. An atom's spin or share is that in its Voronoi cell.", "charges_tried": ["+1", "0", "−1"], "site": "6 of 6", "place_angstrom": [6.83, 9.03, 6.54], "bonds_of_the_Hf_that_was_there_in_r2scan": "N at 1.99, O at 2.01, O at 2.07, N at 2.08, O at 2.11 Å", "the_host_cells_atoms_by_number_of_bonds_in_r2scan": {"Hf": {"5": 5, "6": 11, "7": 4}, "N": {"3": 12, "4": 8}, "O": {"2": 18, "3": 31, "4": 1}, "Si": {"4": 18, "5": 2}}, "structure_before_relaxing_made_from_the_r2scan_host": {"lattice_angstrom": [[11.024, -0.077, -0.093], [-0.079, 11.324, 0.432], [-0.09, 0.417, 10.899]], "positions_angstrom": {"Hf1": [6.09, 1.53, 8.98], "Hf2": [8.43, 10.49, 3.09], "Hf3": [1.58, 3.59, 2.9], "Hf4": [5.06, 10.51, 1.46], "Hf5": [4.3, 9.34, 9.01], "Hf6": [10.62, 0.95, 1.78], "Hf7": [9.83, 2.17, 5.11], "Hf8": [8.04, 10.81, 10.85], "Hf9": [10.64, 4.67, 10.72], "Hf10": [9.04, 4.27, 2.69], "Hf11": [8.97, 3.08, 8.25], "Hf12": [4.2, 6.08, 1.06], "Hf13": [1.22, 7.35, 8.74], "Hf14": [5.39, 2.86, 1.69], "Hf15": [4.66, 0.62, 5.71], "Hf16": [7.58, 7.58, 1.77], "Hf17": [5.88, 6.02, 4.32], "Hf18": [0.62, 0.16, 7.28], "Hf19": [3.32, 4.26, 9.53], "N20": [4.47, 4.18, 0.36], "N21": [9.35, 8.42, 0.52], "N22": [6.38, 4.64, 5.89], "N23": [2.34, 3.89, 4.8], "N24": [6.11, 8.58, 8.34], "N25": [2.77, 8.55, 7.94], "N26": [10.35, 4.59, 8.78], "N27": [3.22, 1.87, 6.71], "N28": [10.28, 10.21, 2.36], "N29": [0.1, 7.03, 10.56], "N30": [4.55, 11.36, 8.29], "N31": [3.53, 11.46, 4.35], "N32": [8.59, 0.63, 0.89], "N33": [2.95, 11.33, 1.57], "N34": [6.99, 7.4, 5.27], "N35": [7.08, 9.57, 1.71], "N36": [0.62, 6.29, 7.1], "N37": [1.99, 0.59, 9.16], "N38": [8.11, 6.02, 3.23], "N39": [8.09, 1.12, 8.86], "O40": [8.86, 3.36, 10.31], "O41": [8.59, 8.53, 3.56], "O42": [5.82, 3.94, 3.45], "O43": [9.76, 11.42, 6.86], "O44": [5.31, 10.02, 5.45], "O45": [4.89, 7.45, 10.23], "O46": [0.99, 9.53, 0.45], "O47": [0.25, 1.16, 10.98], "O48": [2.34, 5.95, 9.48], "O49": [0.98, 5.07, 1.56], "O50": [7.14, -0.26, 6.49], "O51": [7.63, 3.17, 1.69], "O52": [4.08, 6.22, 5.09], "O53": [8.42, 1.95, 6.56], "O54": [4.57, 9.25, 2.95], "O55": [1.57, 3.82, 7.44], "O56": [10.68, 3.61, 3.78], "O57": [8.69, 10.21, 8.87], "O58": [9.91, 6.76, 5.06], "O59": [10.83, 1.75, 8.39], "O60": [9.41, 0.84, 3.57], "O61": [9.27, 7.57, 8.9], "O62": [6.63, 5.94, 8.47], "O63": [1.45, 6.4, 4.51], "O64": [0.75, 8.58, 5.9], "O65": [3.11, 8.83, 5.13], "O66": [4.48, 4.62, 7.97], "O67": [5.93, 1.95, 5.16], "O68": [1.47, 3.31, 10.19], "O69": [11.08, 9.4, 8.26], "O70": [7.42, 7.37, 10.6], "O71": [0.76, 1.85, 5.85], "O72": [6.83, 3.38, 8.17], "O73": [10.47, 2.99, 1.45], "O74": [3.44, 2.48, 2.37], "O75": [6.36, 2.54, 10.73], "O76": [8.83, 8.86, 6.69], "O77": [1.34, 1.47, 2.88], "O78": [6.04, 11.15, 10.55], "O79": [9.16, 5.91, 11.56], "O80": [8.17, 3.26, 4.29], "O81": [3.55, 10.05, 10.79], "O82": [10.08, 3.82, 6.45], "O83": [5.72, 6.71, 2.21], "O84": [4.07, 2.23, 9.29], "O85": [0.35, 7.68, 2.18], "O86": [5.6, 0.86, 1.91], "O87": [3.16, 5.25, 2.84], "O88": [2.58, 7.16, 0.89], "O89": [2.0, 10.73, 6.64], "Si90": [8.4, 0.37, 7.3], "Si91": [9.38, 7.33, 10.55], "Si92": [3.4, 1.16, 8.24], "Si93": [4.08, 9.84, 4.34], "Si94": [0.16, 4.71, 7.44], "Si95": [0.42, 7.02, 5.6], "Si96": [2.19, 9.13, 6.43], "Si97": [6.04, 4.7, 7.55], "Si98": [2.03, 2.91, 6.14], "Si99": [2.28, 10.51, 0.27], "Si100": [2.82, 5.51, 4.44], "Si101": [0.88, 1.87, 9.71], "Si102": [1.08, 6.67, 1.13], "Si103": [9.5, 8.98, 8.13], "Si104": [6.31, 7.25, 9.37], "Si105": [10.78, 8.97, 1.37], "Si106": [2.92, 0.9, 2.57], "Si107": [7.98, 2.14, 0.44], "Si108": [8.48, 7.16, 4.46], "Si109": [6.6, 3.36, 4.82], "Zr110": [6.83, 9.03, 6.54]}}, "gap_in_hse06_ev": 4.27, "gap_in_r2scan_ev": 3.34, "levels": [{"charges": "+1/0", "above_valence_edge_in_hse06_ev": 0.75, "below_conduction_edge_in_hse06_ev": 3.52, "above_valence_edge_in_r2scan_ev": 0.2, "notes_on_hse06": ["Here the spin changes on the atoms beside the Zr, and hardly on the Zr itself."]}, {"charges": "0/−1", "above_valence_edge_in_hse06_ev": 3.67, "below_conduction_edge_in_hse06_ev": 0.6, "above_valence_edge_in_r2scan_ev": 3.05}], "vertical_levels": [{"from_charge": "+1", "to_charge": "0", "above_valence_edge_in_hse06_ev": 1.97, "below_conduction_edge_in_hse06_ev": 2.31}, {"from_charge": "−1", "to_charge": "0", "above_valence_edge_in_hse06_ev": 2.57, "below_conduction_edge_in_hse06_ev": 1.71}], "gained_by_the_glass_itself_in_r2scan_ev": 0.07, "states_in_hse06": [{"charge": "+1", "unpaired_electrons": 1, "carriers": "on or beside the defect", "lowest_of_the_charges_tried_at_fermi_levels": "below 0.75 eV", "formation_energy_in_r2scan_ev": -0.01, "correction_included_in_hse06_ev": 0.08, "bonds_of_the_added_Zr": "O at 1.97, O at 2.00, N at 2.02, O at 2.24, N at 2.24, O at 2.78 Å", "atoms_with_most_spin": [{"atom": "N34", "spin": 0.78, "from_the_added_atom_angstrom": 2.2, "bonds": "Si at 1.76, Hf at 2.14, Zr at 2.24 Å"}], "other_minima": [{"uncorrected_energy_over_this_in_hse06_ev": 0.15, "unpaired_electrons": 1}, {"uncorrected_energy_over_this_in_hse06_ev": 0.53, "unpaired_electrons": 1}], "unpaired_electrons_tried_in_either_method": [1], "starts": {"HSE06": 4, "r²SCAN": 11}, "largest_force_ev_per_angstrom": 0.025, "relaxed_positions_of_atoms_that_moved_over_0.15_angstrom": {"Hf2": [8.05, 10.56, 3.15], "Hf5": [4.43, 9.42, 9.08], "Hf6": [10.53, 0.82, 1.87], "Hf15": [4.2, 0.8, 5.83], "N23": [2.42, 3.77, 4.75], "N25": [2.88, 8.62, 8.05], "N27": [2.92, 1.94, 6.96], "N28": [10.07, 10.15, 2.43], "N31": [3.68, 11.52, 4.3], "N34": [7.16, 7.31, 5.32], "N36": [0.52, 6.52, 7.08], "O41": [8.33, 8.54, 3.55], "O44": [6.29, 10.25, 4.61], "O50": [7.15, -0.25, 6.73], "O55": [1.43, 4.06, 7.31], "O57": [8.86, 10.27, 8.93], "O58": [10.17, 7.21, 4.89], "O63": [1.48, 6.21, 4.48], "O64": [1.55, 8.52, 5.57], "O65": [4.2, 9.44, 5.78], "O67": [5.71, 2.02, 5.43], "O69": [11.17, 9.41, 8.09], "O82": [9.95, 3.94, 6.44], "O89": [2.17, 10.81, 6.6], "Si92": [3.33, 1.19, 8.42], "Si93": [4.65, 10.1, 4.27], "Si94": [0.01, 4.91, 7.39], "Si95": [0.67, 7.14, 5.51], "Si96": [2.66, 9.25, 6.5], "Si98": [1.87, 3.02, 6.16], "Si100": [2.89, 5.39, 4.37], "Si108": [8.65, 7.17, 4.4], "Zr110": [6.87, 9.19, 6.5]}}, {"charge": "0", "unpaired_electrons": 0, "lowest_of_the_charges_tried_at_fermi_levels": "above 0.75 eV and below 3.67 eV", "formation_energy_in_r2scan_ev": 0.19, "bonds_of_the_added_Zr": "O at 1.98, N at 2.04, O at 2.07, N at 2.10, O at 2.28, O at 2.78 Å", "unpaired_electrons_tried_in_either_method": [0], "starts": {"HSE06": 2, "r²SCAN": 10}, "largest_force_ev_per_angstrom": 0.031, "relaxed_positions_of_atoms_that_moved_over_0.15_angstrom": {"Hf2": [8.08, 10.53, 3.14], "Hf5": [4.45, 9.41, 9.07], "Hf6": [10.53, 0.84, 1.86], "Hf15": [4.2, 0.77, 5.82], "Hf17": [6.03, 6.0, 4.35], "N23": [2.42, 3.77, 4.75], "N25": [2.89, 8.62, 8.04], "N27": [2.92, 1.94, 6.94], "N28": [10.13, 10.18, 2.4], "N31": [3.67, 11.51, 4.29], "N34": [7.15, 7.36, 5.33], "N36": [0.51, 6.51, 7.07], "O41": [8.46, 8.54, 3.45], "O44": [6.3, 10.26, 4.57], "O50": [7.15, -0.27, 6.71], "O55": [1.42, 4.05, 7.29], "O57": [8.86, 10.27, 8.92], "O58": [10.15, 7.21, 4.89], "O63": [1.48, 6.2, 4.49], "O64": [1.55, 8.51, 5.57], "O65": [4.2, 9.46, 5.76], "O67": [5.7, 1.97, 5.39], "O69": [11.18, 9.42, 8.08], "O80": [8.05, 3.17, 4.3], "O82": [9.94, 3.93, 6.44], "O89": [2.17, 10.8, 6.59], "Si92": [3.33, 1.19, 8.41], "Si93": [4.67, 10.11, 4.25], "Si94": [0.01, 4.91, 7.39], "Si95": [0.65, 7.14, 5.51], "Si96": [2.66, 9.24, 6.49], "Si98": [1.88, 3.02, 6.14], "Si100": [2.9, 5.39, 4.37], "Si109": [6.48, 3.28, 4.86]}}, {"charge": "−1", "unpaired_electrons": 1, "carriers": "on or beside the defect", "lowest_of_the_charges_tried_at_fermi_levels": "above 3.67 eV", "formation_energy_in_r2scan_ev": 3.25, "correction_included_in_hse06_ev": 0.2, "bonds_of_the_added_Zr": "O at 2.01, N at 2.07, O at 2.09, N at 2.10, O at 2.14, Hf at 3.79 Å", "atoms_with_most_spin": [{"atom": "Hf2", "spin": 0.49, "from_the_added_atom_angstrom": 3.8, "bonds": "O at 2.05, N at 2.10, N at 2.13, O at 2.21, N at 2.37, Zr at 3.79 Å"}, {"atom": "Zr110", "spin": 0.16}], "unpaired_electrons_tried_in_either_method": [1], "starts": {"HSE06": 1, "r²SCAN": 7}, "largest_force_ev_per_angstrom": 0.045, "relaxed_positions_of_atoms_that_moved_over_0.15_angstrom": {"Hf15": [4.5, 0.64, 5.73], "N27": [3.09, 1.86, 6.79], "O41": [8.72, 8.36, 3.34], "O44": [5.16, 10.07, 5.57], "O50": [7.11, -0.22, 6.69], "O67": [5.83, 1.97, 5.28], "Zr110": [6.89, 9.15, 6.42]}}]}